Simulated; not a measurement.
{"film": "amorphous In–Ga–Zn oxide (In:Ga:Zn = 3:1:2)", "defect": "an oxygen vacancy", "method": "Plane-wave PAW DFT in VASP 6.6.1, with the potentials In_d, Ga_d_GW, Zn, O and H, at 450 eV, in a periodic amorphous cell of about 72 metal atoms, made self-consistent at the one k-point (¼, ¼, ¼). Each run begins with a rough one in PBEsol, which in a charged cell gives a BRMIX warning, as it starts from neutral atoms. Every run is a single point at a structure that r²SCAN relaxed in our DFT code, in a cell that a learned potential had quenched. A defect's structure is a minimum from a search about one site. It needn't be the lowest there, nor its charge the stable one. The cell has one defect for about 100 O, and a uniform background cancels any charge. Its O are matched to the perfect film's by the least movement, which also names any vacant site, and a distance from the defect is from the nearest of that site and its H. r²SCAN and LAK are meta-GGAs, and HSE06 is a screened hybrid. A quadrupole coupling, as NMR sees it, is C_Q = eQV_zz/h, where V_zz is the largest principal value in size of the electric field gradient at the nucleus, with the atoms at rest and no spin. η is that tensor's asymmetry, from 0 to 1, and near 1 the sign of C_Q means little. Q is 2.85783 for ²H, −25.58 for ¹⁷O, 772 for ¹¹⁵In, 107 for ⁷¹Ga and 122 for ⁶⁷Zn, in mb (Pyykkö, Mol. Phys. 116, 1328, 2018), the last good to 8%. The cores are frozen, so their polarisation is left out. The atoms described are any H, any hydroxyl's O, the nearest metal to any H on metal and, where electrons are trapped, the nearby metal or pair of metals whose spheres gain most s electrons in r²SCAN. Beside an H, those must also match the metals that hold the electrons in our DFT code. If that leaves no O or no metal, the most changed one is added, which is that within 4 Å whose 1s level the defect moves most, up or down. In, Ga and Zn count as bonded to O within 2.65, 2.35 and 2.5 Å, and to H within 2.45, 2.2 and 2.25, and H to O within 1.3.", "film's_making": "The film is modelled by 7 cubic, periodic and stoichiometric cells of 168 atoms, with no surface and no hydrogen of their own. A learned potential cooled each from a melt, at 10 K/ps from 1,900 to 700 K, at no pressure. 1 more of this film's cells was dropped for beginning to crystallise. r²SCAN relaxed the cells to zero pressure, though a cube keeps a shear stress of about 1 GPa, and aged them: it put a vacancy (neutral, and +2) or a proton at each O, or a hydride beside each metal atom, relaxed, undid that and relaxed again, and kept any form that was over 0.04 eV lower with no O–O or metal–metal bond. A wider search can still find lower ones. A sputtered or ALD film isn't made so, and its structure may differ.", "known_errors": "Against PySCF's r²SCAN with all electrons in 11 small molecules, the gradients at In, Ga and Zn were on average 10 to 12% too small with the usual potentials, and 2 to 4% with semicore ones, which free the next s and p shells. With either they were about 4% too small at O, and 3% too large at H. In four cells of amorphous InGaZnO₄, semicore potentials raised In's by 10%, Ga's by 9% and Zn's by 4%. No value here is corrected for that. In five defects' cells with the usual potentials, a cutoff of 600 eV or four k-points moved an element's in r²SCAN by under 1% on average. No larger cell was tried, and no second code has repeated a film.", "lab_check": "Against seven measured couplings of Zn, Ga and O in crystalline oxides and hydroxides, r²SCAN's median miss was 20%, which misses our bar of 15%, LAK's 20% and HSE06's 18%. r²SCAN's were 20 to 26% too small at three Ga, 43% at the one Zn, and up to 17% too large at three O. With semicore potentials, which we tried afterwards, its median miss was 18%. We found none at In or H, or in a film.", "series": "Quadrupole couplings: oxygen vacancies in amorphous In–Ga–Zn oxide (In:Ga:Zn = 3:1:2)", "cell": {"name": "cell 7, site 103", "atoms_with_no_defect": "In36 Ga12 Zn24 O96", "side_Å": 12.89, "film's_density_g/cm³": 6.19}, "charge": "0", "metals_about_the_vacant_site_in_the_perfect_film": "In4", "atoms_within_4_Å_of_the_defect_or_described_below,_by_their_numbers_in_this_cell,_xyz_in_Å": "the vacant site: 0.00 0.00 0.00; In 24: 1.30 0.58 1.43; In 27: -0.52 1.21 -1.66; In 29: 1.56 -1.30 -0.76; O 87: 0.69 -0.38 -2.47; In 10: -2.13 -1.51 -0.42; O 143: -1.74 2.06 -0.17; O 139: -0.52 0.19 2.73; O 96: 1.51 -1.99 1.26; O 80: -0.44 -2.62 -0.96; O 115: -2.00 -0.41 -2.22; O 78: -1.64 -2.06 1.60; O 81: 0.51 3.05 -1.12; O 112: 0.61 2.60 2.00; Ga 46: -0.95 3.15 1.09; O 99: -3.43 -0.11 0.60; O 73: 2.84 2.06 0.32; Zn 60: -0.11 -1.63 3.37; In 4: -0.26 -3.58 1.07; O 133: 3.73 -0.56 -0.52; Ga 45: -3.52 1.64 -0.06; In 17: -0.71 -1.75 -3.40; In 5: -2.82 -0.24 2.74; Zn 50: 2.39 2.82 -1.48", "about_this_form": ["In r²SCAN this form's highest filled level lies 0.3 to 0.7 eV under the conduction edge. ", "The film doesn't go back once this defect is undone, so its changes include a lasting rearrangement."], "nuclei": [{"nucleus": "¹⁷O of atom 87", "is": "the most changed O within 4 Å", "neighbours_(and_how_many_O_each_metal_has)": "Zn at 1.95 Å (4 O), In at 2.13 Å (5 O), In at 2.16 Å (5 O), In at 2.17 Å (6 O)", "from_the_defect_Å": 2.59, "in_the_perfect_film": "Zn at 1.93 Å (5 O), In at 2.12 Å (5 O), In at 2.14 Å (6 O), In at 2.36 Å (6 O)", "moved_from_there_Å": 0.18, "in_the_perfect_film_in_r²SCAN": {"C_Q_MHz": 3.33, "η": 0.56}, "C_Q_MHz": {"r²SCAN": 2.21, "LAK": 2.04, "HSE06": 2.22}, "η": {"r²SCAN": 0.82, "LAK": 0.8, "HSE06": 0.72}}, {"nucleus": "¹¹⁵In of atom 24", "is": "a metal with a share of the trapped electrons", "neighbours": "O at 2.20, 2.26, 2.28, 2.40 and 2.59 Å; nearest metal In at 2.90 Å", "from_the_defect_Å": 2.02, "in_the_perfect_film": "O at 2.17, 2.18, 2.19, 2.21, 2.22 and 2.28 Å; nearest metal Zn at 3.19 Å", "moved_from_there_Å": 0.22, "s_electrons_gained_in_r²SCAN": 0.17, "in_the_perfect_film_in_r²SCAN": {"C_Q_MHz": -69, "η": 0.87}, "C_Q_MHz": {"r²SCAN": -174, "LAK": -189, "HSE06": -192}, "η": {"r²SCAN": 0.41, "LAK": 0.35, "HSE06": 0.39}}, {"nucleus": "¹¹⁵In of atom 29", "is": "a metal with a share of the trapped electrons", "neighbours": "O at 2.03, 2.13, 2.13, 2.30 and 2.40 Å; nearest metal In at 2.90 Å", "from_the_defect_Å": 2.17, "in_the_perfect_film": "O at 2.09, 2.14, 2.16, 2.21, 2.32 and 2.32 Å; nearest metal In at 3.19 Å", "moved_from_there_Å": 0.15, "s_electrons_gained_in_r²SCAN": 0.07, "in_the_perfect_film_in_r²SCAN": {"C_Q_MHz": 233, "η": 0.47}, "C_Q_MHz": {"r²SCAN": 293, "LAK": 299, "HSE06": 311}, "η": {"r²SCAN": 0.57, "LAK": 0.6, "HSE06": 0.58}}], "other_atoms_within_4_Å": {"columns": "the atom (and its neighbours), its distance from the defect in Å, C_Q in MHz in the perfect film in r²SCAN, the same here in r²SCAN, LAK and HSE06, and η here in r²SCAN", "rows": ["In 27 (5 O, was 6 O) 2.12 -282 219 213 229 0.63", "In 10 (5 O, was 6 O) 2.65 158 233 232 244 0.24", "O 143 (InGa2) 2.70 5.41 5.41 4.98 5.68 0.13", "O 139 (In3Zn) 2.79 4.30 3.11 2.98 3.36 0.88", "O 96 (In3Ga, was In2Ga) 2.80 4.79 -3.16 -2.93 -3.19 0.48", "O 80 (In5, was In4) 2.82 -1.79 1.43 1.35 1.59 0.88", "O 115 (In3Zn) 3.02 2.68 2.61 2.47 2.70 0.92", "O 78 (In4Zn, was In3Zn) 3.08 -1.59 2.97 2.79 3.14 0.34", "O 81 (In2Zn, was In3Zn) 3.29 -1.80 -1.30 1.18 -1.37 0.92", "O 112 (In2GaZn) 3.34 2.98 -2.60 -2.53 -2.68 0.68", "Ga 46 (4 O) 3.47 18.8 16.3 16.4 16.7 0.68", "O 99 (In2GaZn) 3.49 2.39 2.38 2.21 2.53 0.74", "O 73 (InGaZn2, was InGaZn) 3.52 5.21 2.46 2.36 2.69 0.87", "Zn 60 (5 O) 3.74 25.5 17.4 17.9 17.6 0.76", "In 4 (6 O, was 5 O) 3.75 -172 -203 -203 -213 0.48", "O 133 (InGa2, was In2Ga2) 3.81 3.67 3.94 3.69 4.07 0.28", "Ga 45 (4 O) 3.88 11.4 12.1 12.0 12.5 0.33", "In 17 (6 O, was 5 O) 3.88 172 -182 -180 -191 0.89", "In 5 (6 O, was 5 O) 3.94 126 111 110 116 0.76", "Zn 50 (4 O) 3.98 17.0 -17.3 -17.5 -17.7 0.58"]}, "run_times": ["r²SCAN ground state, with core levels and field gradients, in VASP, 2 runs (167 to 168 atoms): 721 to 758 s each on 16 vCPUs (AMD EPYC).", "LAK ground state, with core levels and field gradients, in VASP (167 atoms): 809 s on 16 vCPUs (AMD EPYC).", "HSE06 ground state, with core levels and field gradients, in VASP (167 atoms): 3,834 s on 16 vCPUs (Intel Xeon)."]}